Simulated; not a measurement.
{"formula": "GaAlSb2", "space_group": "P-4m2", "property": "point defect", "of": {"defect": "Si on Al's site"}, "method": {"name": "r²SCAN+rVV10 supercell at one k-point, searched from several starting structures in PBEsol, corrected for its size, and set against HSE06's band edges", "program": "VASP 6.6.1, with our DFT code for the band edges and the permittivity, and pydefect 0.10.1 for the correction", "known_error": "Twenty donors' levels were 0.15 eV from measured ones on average, but the seven deeper than 0.1 eV were 0.4 off and the worst 1.4; formation energies were 0.5 eV off for Schottky and Frenkel pairs, nearly all in halides, and a like calculation of neutral oxygen vacancies was 0.8 eV off."}, "notes": ["Charges from +1 to −3 were calculated, in a supercell of 48 atoms whose images lie 11.5 Å apart. There, at one mean-value k-point, away from Γ, VASP relaxed 16 defect structures with PBEsol, and then, with r²SCAN+rVV10, the best at each charge that the defect held. A relaxation stops, often at its first step in the second functional, once it is predicted to gain under 4 meV more in the first or 8 meV in the second, and that gain is counted. One that runs out of steps may have up to 50 meV left. The size correction (after Kumagai and Oba) uses a static permittivity of 13.6.", "A DX centre isn't ruled out, since the search has missed that deep state of charge −1 in other such donors. Only the nearest neighbours are listed, so longer bonds may be left out.", "The remaining notes are on the crystal's structure and ground state.", "Without spin–orbit coupling, a narrow gap in r²SCAN+rVV10 of a compound of Sb, Te, Hg or Tl can be too wide as well as too narrow.", "With spin–orbit coupling a gap in r²SCAN+rVV10 is usually too narrow, so it needn't be nearer the real one than the gap without."], "caution": "Some of these results are doubtful; see the notes after them.", "structure": {"cell": {"a": 4.338, "c": 6.129}, "sites": [["Ga", "1a", 0, 0, 0], ["Al", "1c", 0.5, 0.5, 0.5], ["Sb", "2g", 0, 0.5, 0.2487]], "relaxed_in": "r²SCAN+rVV10", "starting_structure": "an ordered model of a disordered alloy, made by putting other elements into a structure from the Materials Project or the Crystallography Open Database and relaxing it with the learned potential PET-OMat"}, "values": {"host_band_gap_eV": 1.1, "stable_charges": [1, 0], "transition_levels": [{"charges": "+1/0", "above_valence_band_eV": 1.09, "below_conduction_band_eV": 0.01, "kind": "shallow donor"}], "formation_energy_with_fermi_level_at_valence_band_top_eV": {"+1": 0.14, "0": 1.23, "-1": 2.75}, "formation_energy_with_fermi_level_in_mid_gap_eV": 0.69, "growth_for_these_energies": {"favours_the_defect": "most", "chemical_potentials_from_elements_at_0_K_eV": {"Si": 0.0, "Al": -0.47}, "in_equilibrium_with": ["elemental Sb", "elemental Si", "solid GaSb from the Materials Project"]}}, "ground_state": {"method": "r²SCAN+rVV10", "program": "our DFT code", "energy_above_hull_meV_per_atom": 4, "magnetic_order": "none"}, "notes_on_the_results": {"notes": ["Aligned by the mean electrostatic potential, HSE06's valence-band top lies 0.17 eV below r²SCAN+rVV10's, and its conduction-band bottom 0.20 eV above r²SCAN+rVV10's, whose gap is 0.73 eV with the supercell's settings. These values leave out spin–orbit coupling, which narrows the ground state's gap by 0.21 eV. Unless it is said below, a deep level stays put while those edges move, so its depth changes by that edge's shift.", "With r²SCAN+rVV10, VASP also ran the states that are stable or nearly so in a larger supercell, of 96 atoms whose images lie 15.0 Å apart, but at a charge of 0, a carrier that was held in the first cell didn't stay localised there. So they all keep the first cell's energies, of which that state's is less sure than usual.", "The level (+1/0) is shallow: no deeper state of its electron was found by a search that began in PBEsol, and a hydrogen-like model with a calculated band mass of 0.14 free-electron masses binds it by roughly 0.01 eV. No negative state was found to be stable in the gap (though the crossing (+1/−1) lies only 0.21 eV inside the conduction band).", "At a charge of +1, it has 4 Sb at 2.62 Å, where Al had 4 Sb at 2.66 Å.", "At a charge of −1 it or the atoms near it can rearrange, but the best such structure that was found misses being stable by 0.42 eV where it comes nearest: it has 3 Sb at 2.64 Å, 1 Al at 2.99 Å and 2 Ga at 3.19 Å, where Al had 4 Sb at 2.66 Å, and lies 1.7 Å off the site.", "These energies put the crystal 4 meV per atom above its competing phases of other formulas, which is within the functional's error, so it is taken as level with them, which narrows the chemical potentials' range or fixes them.", "With the Fermi level at the valence-band top, the formation energy is 4.64 eV at a charge of −2 and 6.71 eV at −3. By these runs those charges are never stable, and in a larger cell the defect may not keep them.", "Another form of this crystal is 1 meV per atom lower, so this one may be unstable to a distortion that this supercell can't hold."]}, "run_times": {"this_property": ["Our DFT code, r²SCAN single point, 2 runs (4 atoms): 5 s (72 k-points) and 13 s (360 k-points) on 4 vCPUs.", "Our DFT code, r²SCAN single point with band energies, 5 runs (4 atoms, 245 k-points): from 7 s (bands at 7 k-points) to 17 s (bands at 100 k-points) on 4 vCPUs, summing to 53 s.", "Our DFT code, HSE06 single point with band energies (4 atoms, 108 k-points, bands at 2 k-points): 31 s on 16 vCPUs (Intel Xeon).", "Our DFT code, r²SCAN DFPT Γ-point phonons, permittivity and Born charges with their ground state (4 atoms, 245 k-points, 1,568-point k-mesh for the density and further k-points of its own for the field's response): 66 s on 16 vCPUs (Intel Xeon).", "pydefect, finite-size charge corrections, 19 runs: 1 to 3 s each on 4 vCPUs, summing to 38 s.", "Its runs, timed or not, include those on the perfect crystal, and any on an element, but not those behind its hull of competing phases."]}}